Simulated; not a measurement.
{"property": "core-level binding energies and their shifts (XPS)", "surface": "bare NiSi(010), in the setting Pnma, whose b is the shortest axis", "species": "AlCl3 (aluminium trichloride), adsorbed whole. 1 of its Cl is bonded to 1 Ni of the surface; its Al is bonded to 1 Si of the surface; 1 of its Cl is bonded to 1 Si of the surface.", "structure_from": "r²SCAN+rVV10 in our DFT code relaxed it, after a search with a learned potential. It's the lowest structure found in which the adsorbate stays whole, and its reactions, which may lead lower, weren't searched for. In that functional it lies at -2.25 eV from the clean slab and the free adsorbate.", "series": ["Core levels after adsorption of the methylaluminium chlorides on bare NiSi(010), in the setting Pnma, whose b is the shortest axis, changing the number of Cl", "Core levels after adsorption of compounds of Al on bare NiSi(010), in the setting Pnma, whose b is the shortest axis, changing the ligands", "Core levels after adsorption of the compounds MCl3 on bare NiSi(010), in the setting Pnma, whose b is the shortest axis, changing the central atom M", "Core levels after adsorption of AlCl3 on bare silicides and aluminides, changing the compound"], "slab": "The slab was cut from the bulk crystal, with 5 atomic layers. The lowest 2 are held at the bulk's places. Here its cell has 40 Ni, 40 Si, Al and 3 Cl in all, on 1.13 nm², which makes 0.89 of the added species per nm². This five-layer slab takes a (1×2) distortion of up to 0.5 Å, which is calculated and not a measured one, and an adsorbate can change it. The clean face is metastable, as a rearranged form of a slab of 80 atoms lies about 0.1 eV lower in r²SCAN+rVV10.", "definition": "A binding energy is the energy that takes one electron out of that atom's core shell, with the other electrons relaxed and the nuclei held, as in the main line of an X-ray photoelectron spectrum (XPS). It counts from the Fermi level. For a shift from a gas, the clean face's work function is added. A shift is this line less the other, so that a positive one is a higher binding energy. Its initial-state part is the change in the depth of the shell's Kohn–Sham level without a hole, and its final-state part is the rest, which is negative where the hole is better screened. Satellites, multiplets and vibrations are left out.", "method": "Plane-wave PAW DFT in VASP 6.6.1, in r²SCAN, RPBE and PBEsol, all on that one structure, with a cutoff of 450 eV, real-space projectors, Gaussian smearing of 0.15 eV, a shifted 3×3 mesh, and the Coulomb kernel cut off across the vacuum. The PAW files are Ni, Si_GW, Al_GW and Cl_GW. Each energy is the difference of two self-consistent total energies, with and without the hole (ΔSCF). The hole is spherical and has no spin, and the rest of the core is frozen. The runs have no spin. The electron goes to the Fermi level. Our own classical correction, for a charge and its mirror image with the calculated dipole, takes out the repulsion of the hole's periodic images. Charges are Bader's, from critic2, and count the hole's own. They're only a rough guide to a shift, since a hole makes its atom's basin swell, and the border between two atoms of one element moves easily. So a species' gain of Bader electrons overstates what the hole draws from the slab, most of all where its atom is bonded to the surface. A bond here is a distance within about 0.4 Å of the sum of two covalent radii.", "scale": "The calculation gives only differences, so each functional is made to match one measured line of each element, which no shift depends on: Al 2p3/2 at 72.7 eV from the Fermi level in aluminium (as given by Preobrajenski et al., 2021); Cl 2p3/2 at 207.39 eV in HCl gas (as given by Beach, 1985); Ni 2p3/2 at 852.8 eV from the Fermi level in NiAl (as given by Hsu et al., 1988); Si 2p3/2 at 107.1 eV in SiH4 gas (our estimate from the 107.3 eV that Ozaki et al., 2016 give for Si 2p, which we take for the doublet's centre).", "known_errors": "Our lab check was on faces of metals, clean and with atoms or small molecules. r²SCAN missed 19 measured shifts of the substrate's own top atoms by 0.07 eV on average, or 20% of their mean size (RPBE by 0.06 eV and PBEsol by 0.06 eV), and by 0.1 at most, and had the right sign in 15 of the 15 of 0.2 eV or more. It missed 34 binding energies by 0.20 eV on average, or 0.05% (RPBE by 0.26 eV and PBEsol by 0.27 eV), and by 0.7 at most. In a change of those from one species or surface to another it missed by 0.29 eV, or 23% of the changes' mean size. That met our own marks. It had no case like this one, with such a species on this sort of substrate, so these values' errors may be larger. The scale of Al and Ni is set in a metallic crystal, and carries over to other materials less well. On such scales r²SCAN's binding energies of gases were off from measurements by -0.1 to +0.1 eV for Sn, -1.2 to -0.3 eV for Ti, -1.1 to -0.3 eV for Cr, +0.3 to +0.4 eV for Fe and +0.2 to +0.9 eV for Co (at most 0.3%), and no other element was tested. A distance between such a line and another element's has that error too, and shifts between like compounds should be surer. On the molecules by which we chose the PAW files, r²SCAN's shifts differed on average from those of all-electron PySCF, whose whole core relaxes, by 0.15 eV for Al (6%; 6 molecules; 0.09 eV in the final-state part alone), 0.09 eV for Cl (3%; 7 molecules; 0.03 eV in the final-state part alone), 0.08 eV for Ni (8%; 3 molecules; 0.23 eV in the final-state part alone) and 0.18 eV for Si (7%; 6 molecules; 0.11 eV in the final-state part alone). In tests on Al, Cu or Ru, a line moved by 0.02 eV on average and 0.07 at most with the holes twice as far apart, at the same coverage (6 holes, in PBEsol); by 0.01 eV on average and 0.02 at most with a finer k-mesh (6 holes, in PBEsol); by 0.04 eV on average and 0.14 at most with a cutoff of 600 eV and exact projectors (6 holes, in r²SCAN). At the top of a tall species the holes' distance moved one by 0.11 eV. No thicker slab of a metal was tested. No shift of a surface species from a free molecule was checked against measurements, and such a one also has the error of the face's vacuum level. The lines are for this coverage, and include the field of the species in the other cells. In three PBEsol tests outside metals, a quarter of the coverage moved a line by 0.14 to 0.37 eV, or 14 to 27% of the species' change to the vacuum level. A line also depends on its structure: bonds 0.02 Å shorter moved one molecule's Hf 4f by 0.22 eV.", "substrate": {"about": "Its own lines are of a hole in a supercell of 96 atoms of the bulk crystal, at the slab's calculated lattice. The scales' crystals have lattices of their own, so even a pure metal's line can differ a little from the one that sets its scale.", "binding_energy_eV": {"Ni 2p3/2": {"r²SCAN": 853.74, "RPBE": 853.68, "PBEsol": 853.66}, "Si 2p3/2": {"r²SCAN": 99.57, "RPBE": 99.68, "PBEsol": 99.77}}, "clean_face's_work_function_eV": {"r²SCAN": 4.72, "RPBE": 4.54, "PBEsol": 4.73}, "work_function_with_the_species_in_r²SCAN_eV": 5.27}, "lines": [{"line": "Al 2p3/2", "atom": "Al1", "which_is": "Al in AlCl3, bonded to 3 Cl, and to Si of the surface", "atoms_like_it_with_itself": 1, "bond_lengths_ang": {"Cl": [2.1, 2.21, 2.31], "surface Si": [2.46]}, "height_over_the_clean_face's_outermost_heavy_atom_ang": 2.3, "binding_energy_eV": {"r²SCAN": 74.15, "RPBE": 74.07, "PBEsol": 73.99}, "shifts": [{"from": "free AlCl3's Al bonded to 3 Cl", "eV": {"r²SCAN": -3.77, "RPBE": -3.79, "PBEsol": -3.68}, "initial-state_part_in_r²SCAN_eV": -0.99, "final-state_part_in_r²SCAN_eV": -2.78}], "in_r²SCAN": {"bader_charge_without_and_with_the_hole_e": [2.2, 1.48], "species'_gain_of_bader_electrons_with_the_hole": 1.41, "correction_for_the_hole's_images_already_included_eV": -0.03}}, {"line": "Cl 2p3/2", "atom": "Cl2", "which_is": "Cl in AlCl3, bonded to Al, and to Si of the surface", "atoms_like_it_with_itself": 1, "bond_lengths_ang": {"Al": [2.31], "surface Si": [2.29]}, "height_over_the_clean_face's_outermost_heavy_atom_ang": 2.0, "binding_energy_eV": {"r²SCAN": 199.52, "RPBE": 199.47, "PBEsol": 199.49}, "shifts": [{"from": "free AlCl3's Cl bonded to Al", "eV": {"r²SCAN": -2.19, "RPBE": -2.33, "PBEsol": -2.22}, "initial-state_part_in_r²SCAN_eV": 0.7, "final-state_part_in_r²SCAN_eV": -2.89}], "in_r²SCAN": {"bader_charge_without_and_with_the_hole_e": [-0.8, -0.13], "species'_gain_of_bader_electrons_with_the_hole": 0.45, "correction_for_the_hole's_images_already_included_eV": -0.02}}, {"line": "Cl 2p3/2", "atom": "Cl3", "which_is": "Cl in AlCl3, bonded to Al, and to Ni of the surface", "atoms_like_it_with_itself": 1, "bond_lengths_ang": {"Al": [2.21], "surface Ni": [2.38]}, "height_over_the_clean_face's_outermost_heavy_atom_ang": 2.3, "binding_energy_eV": {"r²SCAN": 198.99, "RPBE": 199.0, "PBEsol": 199.01}, "shifts": [{"from": "free AlCl3's Cl bonded to Al", "eV": {"r²SCAN": -2.72, "RPBE": -2.81, "PBEsol": -2.7}, "initial-state_part_in_r²SCAN_eV": -0.03, "final-state_part_in_r²SCAN_eV": -2.69}], "in_r²SCAN": {"bader_charge_without_and_with_the_hole_e": [-0.74, -0.09], "species'_gain_of_bader_electrons_with_the_hole": 0.49, "correction_for_the_hole's_images_already_included_eV": -0.04}}, {"line": "Cl 2p3/2", "atom": "Cl4", "which_is": "Cl in AlCl3, bonded to Al", "atoms_like_it_with_itself": 1, "bond_lengths_ang": {"Al": [2.1]}, "height_over_the_clean_face's_outermost_heavy_atom_ang": 4.1, "doubt": "The hole draws much of an electron from the slab, although it lies over 4 Å above the surface. That state may be weak in a spectrum, whose main line would then lie higher.", "binding_energy_eV": {"r²SCAN": 198.92, "RPBE": 198.95, "PBEsol": 198.92}, "shifts": [{"from": "free AlCl3's Cl bonded to Al", "eV": {"r²SCAN": -2.79, "RPBE": -2.85, "PBEsol": -2.8}, "initial-state_part_in_r²SCAN_eV": -0.98, "final-state_part_in_r²SCAN_eV": -1.81}], "in_r²SCAN": {"bader_charge_without_and_with_the_hole_e": [-0.8, -0.03], "species'_gain_of_bader_electrons_with_the_hole": 0.53, "correction_for_the_hole's_images_already_included_eV": -0.24}}, {"line": "Ni 2p3/2", "atom": "Ni5", "which_is": "surface Ni bonded to 4 Si, and to Cl of the species", "atoms_like_it_with_itself": 1, "bond_lengths_ang": {"Si": [2.24, 2.27, 2.3, 2.37], "species Cl": [2.38]}, "height_over_the_clean_face's_outermost_heavy_atom_ang": 0.2, "binding_energy_eV": {"r²SCAN": 852.9, "RPBE": 852.85, "PBEsol": 852.85}, "shifts": [{"from": "the substrate's own line", "eV": {"r²SCAN": -0.84, "RPBE": -0.83, "PBEsol": -0.81}, "initial-state_part_in_r²SCAN_eV": -0.83, "final-state_part_in_r²SCAN_eV": -0.01}], "in_r²SCAN": {"bader_charge_without_and_with_the_hole_e": [-0.32, 0.04], "correction_for_the_hole's_images_already_included_eV": 0.0}}, {"line": "Si 2p3/2", "atom": "Si6", "which_is": "surface Si bonded to 4 Ni and Si, and to Al of the species", "atoms_like_it_with_itself": 1, "bond_lengths_ang": {"Ni": [2.29, 2.43, 2.44, 2.47], "Si": [2.5], "species Al": [2.46]}, "height_over_the_clean_face's_outermost_heavy_atom_ang": 0.2, "binding_energy_eV": {"r²SCAN": 98.88, "RPBE": 99.01, "PBEsol": 99.15}, "shifts": [{"from": "the substrate's own line", "eV": {"r²SCAN": -0.69, "RPBE": -0.66, "PBEsol": -0.61}, "initial-state_part_in_r²SCAN_eV": -0.67, "final-state_part_in_r²SCAN_eV": -0.02}], "in_r²SCAN": {"bader_charge_without_and_with_the_hole_e": [-0.3, -0.94], "correction_for_the_hole's_images_already_included_eV": 0.0}}, {"line": "Si 2p3/2", "atom": "Si7", "which_is": "surface Si bonded to 4 Ni and Si, and to Cl of the species", "atoms_like_it_with_itself": 1, "bond_lengths_ang": {"Ni": [2.27, 2.35, 2.36, 2.41], "Si": [2.44], "species Cl": [2.29]}, "height_over_the_clean_face's_outermost_heavy_atom_ang": 0.0, "binding_energy_eV": {"r²SCAN": 99.94, "RPBE": 100.0, "PBEsol": 100.11}, "shifts": [{"from": "the substrate's own line", "eV": {"r²SCAN": 0.37, "RPBE": 0.32, "PBEsol": 0.34}, "initial-state_part_in_r²SCAN_eV": 0.33, "final-state_part_in_r²SCAN_eV": 0.04}], "in_r²SCAN": {"bader_charge_without_and_with_the_hole_e": [0.63, -0.12], "correction_for_the_hole's_images_already_included_eV": 0.0}}], "agreement_of_the_functionals": {"shifts_whose_sign_they_agree_on": 7, "shifts_whose_sign_they_disagree_on": 0, "their_mean_span": "0.08 eV, or 4% of the shifts' mean size"}, "clean_face's_top_atoms'_binding_energies_in_r²SCAN_eV": ["Si bonded to 4 Ni and Si, 0.0 Å deep: 98.99", "Ni bonded to 4 Si, 0.0 Å deep: 852.90", "Si bonded to 5 Ni, 0.0 Å deep: 99.49", "Ni bonded to 5 Si, 0.1 Å deep: 852.82", "Ni bonded to 6 Si, 1.4 Å deep: 853.49", "Si bonded to 6 Ni and Si, 1.7 Å deep: 99.35", "Ni bonded to 6 Si, 2.0 Å deep: 853.55"], "structure": {"about": "In Å, with z along the outward normal. The atoms with lines are numbered, and the rest of the species and the slab's nearest atoms follow.", "cell_ang": [[10.179, 0.0, 0.0], [0.0, 11.095, 0.0], [0.0, 0.0, 21.0]], "atoms": ["Al1 0.00 0.00 0.00", "Cl2 2.25 -0.48 -0.20", "Cl3 -0.63 -2.12 0.04", "Cl4 -0.26 0.89 1.88", "Ni5 0.12 -2.89 -2.08", "Si6 -0.67 1.21 -2.04", "Si7 1.85 -1.43 -2.25", "Si 1.07 -3.81 -3.89", "Ni -2.36 2.75 -2.22", "Si -1.29 -2.02 -3.67", "Ni 2.73 -3.60 -2.39", "Ni 0.28 -0.36 -3.65", "Si -0.59 -5.14 -2.29", "Ni 2.79 0.25 -3.69", "Ni -2.25 0.22 -3.59", "Si 3.76 -1.96 -3.68", "Ni 0.16 3.51 -2.33", "Si 1.11 1.85 -3.66", "Ni -2.38 -3.63 -2.37", "Si -1.41 3.70 -3.94", "Si 1.87 -0.88 -5.47", "Si -0.67 0.76 -5.44", "Ni 0.19 -2.39 -5.50", "Si 4.39 1.36 -2.36", "Si -3.24 -1.43 -2.29"]}, "run_times": ["the ground state of a slab in VASP, in PBEsol and then RPBE and then r²SCAN (84 atoms): 1,121 s on 16 vCPUs (AMD EPYC).", "a core hole of a slab in VASP, in PBEsol and then RPBE and then r²SCAN, 7 runs (84 atoms): 1,085 to 2,141 s each on 16 vCPUs (AMD EPYC, Intel Xeon)."]}